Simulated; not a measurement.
{"formula": "TbPt2Sn", "space_group": "P6_3/mmc", "property": "electric field gradients and quadrupole couplings", "method": {"name": "r²SCAN", "program": "our DFT code", "known_error": "These runs use's own PAW data, which differ from the ground state's."}, "notes": ["The gradients are for atoms at rest. Vzz is the tensor's principal value of largest size.", "Spin–orbit coupling is left out, which can move the gradients at and beside Pt and Sn. In our tests it moved some heavy elements' by next to nothing, and Bi's in Bi₂Se₃ by over half.", "We haven't compared a gradient at Pt with measurement, so the known error doesn't cover it.", "In our tests on five metals of lanthanides with 4f in the core, each relaxed in both codes, our DFT code's and VASP's gradients at atoms other than the lanthanide and Pt differed by up to a quarter, and small ones and their asymmetries by more.", "The remaining notes are on the crystal's structure and ground state.", "Tb is calculated as trivalent, with its 4f electrons held in the core, so their moment and levels are left out. Its PAW file is pslibrary's, regenerated with an added f projector that was set by agreement with VASP.", "The ground state's values with spin–orbit coupling are our DFT code's without it, plus the changes that VASP finds in r²SCAN, since our DFT code can't add it with our PAW files that hold 4f electrons in the core."], "caution": "Some of these results are doubtful; see the notes after them.", "structure": {"cell": {"a": 4.529, "c": 9.1}, "sites": [["Tb", "2c", "1/3", "2/3", 0.25], ["Pt", "4f", "1/3", "2/3", 0.5885], ["Sn", "2a", 0, 0, 0]], "relaxed_in": "r²SCAN", "starting_structure": "a calculated one from the Materials Project"}, "values": {"sites": {"Tb": {"Vzz_1e21_V_per_m2": null}, "Pt": {"Vzz_1e21_V_per_m2": -9.43, "asymmetry": 0.0, "Vzz_axis": "along c (towards a neighbouring Pt)"}, "Sn": {"Vzz_1e21_V_per_m2": 18.0, "asymmetry": 0.0}}}, "ground_state": {"method": "r²SCAN", "program": "our DFT code", "energy_above_hull_meV_per_atom": 0, "magnetic_order_without_4f_moments": "none"}, "notes_on_the_results": {"notes": ["In 10²¹ V/m², Vzz comes out as −8.14 (asymmetry 0.00) at Tb. That isn't given as a value, since the 4f electrons are frozen as a round shell, which leaves out their own gradient.", "By Löwdin's projections in our DFT code, Pt's d orbitals hold 9.06 electrons, and dxy + dx²−y² − (dxz + dyz)/2 − dz² is −0.08, with z along the axis of Vzz. These counts move charge from anions to cations, so they compare only between sites with like neighbours, and to about 0.03 electron. A positive imbalance makes Vzz more positive, but uneven p orbitals, which aren't counted, often outweigh it.", "The gradient at Pt is what is left of large parts that cancel.", "At Sn, a coarser mesh of k-points may change the gradient by up to a quarter, or by 0.04 × 10²¹ V/m² where it is small.", "The remaining notes are on the crystal's structure and ground state.", "Learned potentials relaxed some other structures of this formula and put them higher, and DFT didn't calculate them, so one may still be lower."]}, "run_times": {"this_property": ["Our DFT code, r²SCAN single point with electric field gradients (8 atoms, 2,916 k-points): 40 s on 4 vCPUs (Intel Xeon).", "Our DFT code, r²SCAN single point with electric field gradients on a coarser k-mesh as a check (8 atoms, 1,372 k-points): 22 s on 4 vCPUs (Intel Xeon).", "Our DFT code, r²SCAN single point (8 atoms, 726 k-points): 19 s on 4 vCPUs (AMD EPYC).", "Together these used 5.4 vCPU-minutes."]}}